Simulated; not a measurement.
{"material": "amorphous Hf₇₃Si₂₁Zr₆ oxynitride with 24% N", "family": "amorphous high-κ oxides", "design": {"base": "Hf", "second": "Si", "second_percent": 21, "third": "Zr", "third_percent": 6, "fourth": null, "fourth_percent": 0, "nitrogen": 24}, "nominal_atomic_percent": {"Hf": 26.21, "N": 15.38, "O": 48.72, "Si": 7.54, "Zr": 2.15}, "method": "One cell of this glass, which learned potentials quenched from the melt and DFT then relaxed. One cell's values scatter about the glass's. Springs kept the hot anions from pairing. So fast a quench leaves more disorder than a real glass has, and the composition may really crystallise or unmix. VASP then calculated the cells in r²SCAN+rVV10 at one k-point, without spin. A cell counts as relaxed if no force is over 0.15 eV/Å. A learned potential proposes how the ions follow a strain or a field, and directions in which it slides are pinned. That can leave one cell's modulus a fifth too high. The moduli are Voigt's averages, an upper bound. Neighbours are counted within 1.32 times the cation's usual distance to its three nearest anions, and their means are over the cations. The mean bond length averages each kind of bond's median. The formation energy is from the elements' crystals and molecules, whose runs had their own cutoff and k-meshes, with no correction. The electrons' responses are plain r²SCAN's. The spectrum is of independent electrons on a finer mesh, with the empty bands raised by HSE06's shift. Tauc's line is fitted where α is 30,000 to 200,000 per cm, and no gap is given where it ends well below the cells' lowest transitions. The index is at 633 nm, from ε∞ in a finite field, with that spectrum's dispersion.", "check_against_measurements": {"summary": "Against measurements on dense films and bulk glasses of oxides and oxynitrides, this method's mean error, and its root-mean-square error in a change, were: density 1% low and 5% (45 cases); Young's modulus 18% low and 21% (29 cases); index 1% high and 3% (34 cases); dielectric constant κ 3% low and 37% (76 cases); Tauc gap 13% low and 23% (31 cases, and 1 with no value). Over amorphous materials of all sorts, they were 1% high and 2% for 50 bond lengths, and 1% high and 13% for 53 coordination numbers. No formation energy or thermal conductivity was compared.", "properties": {"density": {"bar": "met", "least_change_taken_as_resolved": "12%"}, "Young's modulus": {"bar": "missed, with an error in a change of 21% (23% among films), against a bar of 11% and 64% for predicting no change", "least_change_taken_as_resolved": "26%"}, "refractive index": {"bar": "missed, with an error in a change of 4.1% among films, against a bar of 3.5% and 19% for predicting no change", "least_change_taken_as_resolved": "7%"}, "dielectric constant κ": {"bar": "missed, with an error in a change of 37% (45% among films), against a bar of 15% and 90% for predicting no change", "least_change_taken_as_resolved": "57%"}, "Tauc gap": {"bar": "missed, with an error in a change of 23%, against a bar of 9% and 39% for predicting no change", "least_change_taken_as_resolved": "26%"}, "mean bond length": {"bar": "missed, with an error in a change of 2.7% among films, against a bar of 2% and 22% for predicting no change", "least_change_taken_as_resolved": "4%"}, "mean coordination number": {"bar": "missed, with an error in a change of 13% (15% among films), against a bar of 10% and 69% for predicting no change", "least_change_taken_as_resolved": "17%"}}}, "atoms_in_the_cell": {"Hf": 27, "N": 16, "O": 50, "Si": 7, "Zr": 3}, "density_g_per_cm3": 8.157, "youngs_modulus_gpa": 141.995, "mean_coordination": 5.784, "mean_bond_length_angstrom": 2.071, "formation_energy_ev_per_atom": -3.024, "static_dielectric_constant": 17.921, "refractive_index": 2.182, "tauc_gap_ev": 3.899, "bulk_modulus_gpa": 129.802, "shear_modulus_gpa": 53.881, "electronic_dielectric_constant": 4.566, "hse06_gap_between_levels_at_gamma_ev": 4.017, "failures": [], "structure_from_the_learned_potential": {"cubic_cell_side_angstrom": 10.91, "positions_angstrom": {"Hf": [[6.368, 4.339, 9.702], [3.893, 10.653, 8.796], [10.303, 3.902, 9.16], [7.682, 0.12, 3.931], [3.193, 2.844, 7.764], [8.943, 6.319, 0.108], [6.273, 5.889, 4.944], [6.296, 7.871, 9.818], [6.321, 2.573, 6.568], [5.99, 6.379, 1.775], [2.087, 1.917, 2.887], [4.477, 5.813, 7.351], [3.225, 6.673, 0.277], [0.576, 4.164, 1.158], [9.661, 2.462, 4.336], [8.824, 5.706, 3.303], [9.668, 1.365, 1.158], [3.972, 9.86, 1.039], [8.152, 5.828, 7.424], [9.711, 8.034, 5.598], [0.751, 9.501, 0.39], [1.523, 1.487, 10.483], [9.464, 9.134, 9.232], [1.651, 7.49, 7.972], [4.396, 2.104, 0.884], [9.152, 8.666, 2.214], [0.555, 4.592, 5.88]], "N": [[4.185, 5.191, 4.884], [4.378, 2.768, 5.993], [8.092, 1.193, 10.671], [9.963, 8.174, 0.359], [10.88, 2.535, 6.007], [8.272, 6.51, 5.468], [0.302, 9.332, 2.498], [2.626, 10.379, 10.458], [5.517, 9.307, 8.476], [4.923, 7.963, 0.486], [6.597, 4.623, 6.65], [6.858, 5.966, 10.89], [2.312, 2.852, 0.943], [5.488, 0.199, 0.383], [8.035, 7.076, 1.948], [10.594, 2.708, 10.841]], "O": [[8.451, 4.606, 9.422], [2.159, 4.47, 7.174], [10.441, 10.762, 10.215], [7.878, 10.897, 8.244], [9.279, 8.853, 7.273], [9.959, 4.435, 4.423], [2.961, 6.938, 6.413], [8.422, 1.868, 2.738], [0.093, 5.34, 10.277], [1.508, 5.871, 4.454], [0.094, 2.707, 2.678], [3.542, 1.825, 9.705], [4.291, 5.423, 1.248], [3.715, 9.923, 5.298], [4.115, 2.809, 3.11], [0.275, 0.088, 7.242], [0.516, 8.457, 9.248], [5.497, 0.819, 7.604], [7.048, 2.574, 8.551], [2.339, 8.303, 1.211], [6.065, 6.273, 8.519], [0.758, 0.61, 1.318], [2.611, 9.245, 7.756], [6.733, 10.059, 5.969], [8.421, 7.267, 9.101], [0.258, 6.849, 6.638], [5.458, 7.286, 6.177], [5.787, 7.415, 3.572], [1.576, 0.389, 4.195], [3.102, 7.661, 3.83], [9.901, 4.753, 7.305], [8.107, 10.456, 1.767], [3.119, 6.548, 9.101], [4.572, 4.111, 8.59], [7.731, 1.818, 5.268], [7.573, 9.403, 10.434], [5.949, 10.311, 3.432], [1.608, 5.92, 1.533], [9.64, 4.961, 1.605], [2.132, 3.309, 4.476], [1.035, 2.401, 8.527], [5.815, 3.261, 0.305], [10.233, 7.185, 3.554], [3.432, 0.547, 2.11], [2.87, 0.864, 7.397], [6.896, 4.998, 3.221], [0.545, 9.213, 5.102], [8.607, 9.226, 4.206], [9.964, 0.396, 4.036], [9.507, 1.972, 8.306]], "Si": [[3.777, 3.522, 4.582], [6.437, 10.38, 7.546], [8.115, 1.43, 9.022], [10.888, 1.627, 7.394], [3.001, 6.407, 4.863], [0.319, 10.3, 3.866], [7.159, 10.798, 0.349]], "Zr": [[5.316, 8.981, 4.837], [1.287, 7.408, 2.889], [2.042, 10.422, 6.177]]}}, "structure_relaxed_by_dft": {"cubic_cell_side_angstrom": 10.873, "positions_angstrom": {"Hf": [[6.353, 4.324, 9.689], [3.88, 10.584, 8.773], [10.291, 3.895, 9.11], [7.625, 0.118, 3.918], [3.148, 2.833, 7.788], [8.94, 6.286, 0.084], [6.281, 5.889, 4.905], [6.289, 7.844, 9.776], [6.277, 2.567, 6.558], [5.964, 6.313, 1.751], [2.087, 1.926, 2.88], [4.498, 5.724, 7.299], [3.201, 6.638, 0.282], [0.577, 4.146, 1.155], [9.599, 2.453, 4.345], [8.799, 5.657, 3.261], [9.642, 1.378, 1.2], [3.994, 9.812, 1.084], [8.127, 5.832, 7.41], [9.677, 7.996, 5.547], [0.764, 9.467, 0.392], [1.494, 1.46, 10.444], [9.451, 9.122, 9.186], [1.658, 7.415, 7.96], [4.379, 2.099, 0.848], [9.102, 8.63, 2.196], [0.564, 4.609, 5.847]], "N": [[4.183, 5.189, 4.886], [4.324, 2.804, 6.021], [8.083, 1.193, 10.635], [9.929, 8.169, 0.339], [10.844, 2.518, 5.993], [8.265, 6.447, 5.425], [0.302, 9.296, 2.485], [2.637, 10.335, 10.447], [5.509, 9.26, 8.424], [4.911, 7.911, 0.494], [6.553, 4.628, 6.629], [6.85, 5.944, 10.842], [2.295, 2.85, 0.945], [5.46, 0.184, 0.323], [8.014, 7.024, 1.91], [10.566, 2.706, 10.798]], "O": [[8.436, 4.591, 9.391], [2.122, 4.474, 7.201], [10.463, 10.754, 10.169], [7.858, 10.861, 8.192], [9.176, 8.734, 7.237], [9.96, 4.416, 4.392], [2.983, 6.908, 6.421], [8.345, 1.883, 2.746], [0.112, 5.35, 10.23], [1.528, 5.91, 4.444], [0.071, 2.691, 2.662], [3.521, 1.824, 9.698], [4.271, 5.343, 1.192], [3.706, 9.969, 5.299], [4.092, 2.801, 3.138], [0.216, 0.046, 7.242], [0.518, 8.417, 9.211], [5.47, 0.818, 7.571], [7.017, 2.573, 8.52], [2.363, 8.291, 1.237], [6.048, 6.242, 8.488], [0.758, 0.614, 1.34], [2.596, 9.192, 7.733], [6.694, 10.043, 5.901], [8.388, 7.256, 9.092], [0.277, 6.81, 6.588], [5.45, 7.281, 6.133], [5.788, 7.393, 3.528], [1.554, 0.411, 4.189], [3.151, 7.699, 3.855], [9.863, 4.75, 7.268], [8.072, 10.432, 1.761], [3.113, 6.508, 9.104], [4.557, 4.074, 8.596], [7.688, 1.825, 5.269], [7.562, 9.375, 10.392], [5.898, 10.259, 3.367], [1.594, 5.923, 1.549], [9.587, 4.897, 1.573], [2.093, 3.355, 4.47], [1.024, 2.377, 8.497], [5.852, 3.218, 0.329], [10.194, 7.143, 3.512], [3.433, 0.573, 2.097], [2.844, 0.854, 7.402], [6.869, 4.952, 3.201], [0.539, 9.179, 5.067], [8.57, 9.19, 4.19], [9.905, 0.4, 3.968], [9.47, 1.976, 8.293]], "Si": [[3.742, 3.534, 4.591], [6.414, 10.338, 7.491], [8.082, 1.426, 8.991], [10.83, 1.601, 7.373], [3.026, 6.42, 4.864], [0.313, 10.279, 3.835], [7.14, 10.772, 0.336]], "Zr": [[5.252, 8.938, 4.797], [1.304, 7.418, 2.9], [2.019, 10.387, 6.172]]}}, "run_times": ["melt and quench on the learned potential PET-MAD-S 1.6 (with VASP's single points, to correct its pressure), 6 runs (95 to 103 atoms): 5,282 to 6,266 s each on 4 vCPUs (AMD EPYC).", "r²SCAN+rVV10 relaxation in VASP, 6 runs (95 to 103 atoms): 425 to 2,180 s each on 16 vCPUs (AMD EPYC, Intel Xeon).", "r²SCAN response to a field in VASP, 4 runs (103 atoms): 987 to 1,870 s each on 16 vCPUs (AMD EPYC, Intel Xeon).", "r²SCAN+rVV10 force constants in VASP, 4 runs (103 atoms): 463 to 560 s each on 16 vCPUs (AMD EPYC, Intel Xeon).", "r²SCAN+rVV10 elastic constants in VASP, 6 runs (95 to 103 atoms): 799 to 1,395 s each on 16 vCPUs (AMD EPYC, Intel Xeon).", "HSE06 levels in VASP, 4 runs (103 atoms): 157 to 205 s each on 16 vCPUs (AMD EPYC, Intel Xeon).", "r²SCAN optical spectrum in VASP, 4 runs (103 atoms): 528 to 925 s each on 16 vCPUs (AMD EPYC, Intel Xeon)."]}